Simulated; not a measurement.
{"formula": "LiMgRhF6", "space_group": "P4_2nm", "property": "Bader charges", "method": {"name": "r²SCAN, with Bader's analysis of the density", "program": "our DFT code", "known_error": "In our tests on over 100 crystals, our DFT code's and VASP's mean charges of an element differed by 0.01 e in the median, and by about 0.3 e at most, in perchlorates, where our DFT code's match a calculation with all the electrons."}, "notes": ["A Bader charge is not an oxidation state: in a salt it's usually smaller, and in an alloy it also counts how the atoms share the space.", "Our own script averages the atoms' charges, and gives any maximum of the density on a bond between two like atoms of a non-metal or metalloid to those atoms.", "The remaining notes are on the crystal's structure and ground state.", "In our tests on compounds of Rh, Ir, Pd, Pt or Au with oxygen or a halogen, the gap in r²SCAN was typically 30 to 50% narrower than HSE06's, which may itself be too wide."], "structure": {"cell": {"a": 4.637, "c": 9.144}, "sites": [["Li", "2a", 0, 0, 0], ["Mg", "2a", 0, 0, 0.3309], ["Rh", "2a", 0, 0, 0.6664], ["F", "4c", 0.1943, 0.1943, 0.4995], ["F", "4c", 0.1978, 0.1978, 0.1674], ["F", "4c", 0.1976, 0.1976, 0.8311]], "relaxed_in": "r²SCAN", "starting_structure": "a calculated one from the Alexandria database"}, "values": {"mean_charges_e": {"Li": 0.92, "Mg": 1.8, "Rh": 1.69, "F": -0.74}, "mean_basin_volumes_Å3": {"Li": 2.9, "Mg": 4.5, "Rh": 11.9, "F": 13.2}}, "ground_state": {"method": "r²SCAN", "program": "our DFT code", "energy_above_hull_meV_per_atom": 0, "magnetic_order": "none"}, "run_times": {"this_property": ["Our DFT code, r²SCAN single point with Bader charges (18 atoms, 192 k-points): 27 s on 4 vCPUs (Intel Xeon)."]}}